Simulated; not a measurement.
{"formula": "MnNi3", "space_group": "Pm-3m", "property": "dilute substitutional solute", "of": {"solute": "Pt"}, "method": {"name": "r²SCAN supercell, relaxed in a fixed cell and corrected for its strain", "program": "dft", "known_error": "In pure non-magnetic metals, plain r²SCAN missed 22 measured heats of solution by 0.13 eV on average and up to 0.5, 32 changes of volume by 0.6 Å³ and up to 3.8, with transition metals' the worst, and 18 bindings with a vacancy by 0.07 eV and up to 0.2, and all three heats at saturation were 0.3 to 0.7 eV too high; no compound was checked; no magnet was checked in this functional."}, "notes": ["One atom of Pt took the place of one of Ni or Mn in a ferromagnetic supercell of 64 atoms that repeats every 10.0 Å, and the atoms were relaxed in the fixed cell. Each of two unlike sites was calculated.", "The remaining notes are on the crystal's structure and ground state.", "r²SCAN can give a metal moments that are too large, or that the real one lacks, and can choose the wrong order."], "values": {"replaces": "Ni", "heat_of_solution_from_its_element_eV": -0.57, "chemical_potential_of_the_replaced_atom_for_that_heat_from_its_element_eV": -0.11, "heat_of_solution_at_saturation_eV": 0.25, "change_of_volume_Å3_per_solute_atom": 6.1, "solute_moment_μB": 0.2}, "structure": {"cell": {"a": 3.549}, "sites": [["Mn", "1a", 0, 0, 0], ["Ni", "3c", 0, 0.5, 0.5]], "relaxed_in": "r²SCAN", "starting_structure": "a measured one from the Crystallography Open Database"}, "ground_state": {"method": "r²SCAN", "program": "dft", "energy_above_hull_meV_per_atom": 0, "magnetic_order": "ferromagnetic"}, "notes_on_the_results": {"notes": ["Its heat of solution on Ni is −0.57 eV, counted from fcc Pt (space group Fm-3m), so dissolving it gives off heat. That is for the growth of the host that favours the solute most, with a chemical potential, counted from the element at 0 K, of −0.11 eV for Ni, in equilibrium with solid MnNi from the Materials Project. The heat would be −0.22 eV on Mn, in the growth that favours each. So those differences needn't be site preferences. The Pt prefers the site of Ni to that of Mn by 0.69 eV where the host is grown poorest in Ni, and the site of Ni to that of Mn by 0.24 eV where it is poorest in Mn. At saturation the heat on Ni is 0.25 eV, with chemical potentials, counted from the elements at 0 K, of −0.71 eV for Pt and 0.00 eV for Ni, in equilibrium with elemental Ni and solid MnPt from the Materials Project. The higher the heat at saturation, the less dissolves.", "With the Pt on Ni, relaxing moves the nearest atoms: 4 Mn by 0.05 Å outwards; 8 Ni by 0.04 Å outwards. The Pt stays on the site, and as nearest neighbours has 8 Ni at 2.55 Å and 4 Mn at 2.56 Å. By the cell's stress and the host's bulk modulus, each atom of Pt would swell the crystal by 6.1 Å³, or 55% of a mean atom's volume. For the fixed cell's strain, 0.02 eV has been taken off its energy there. The Pt has a moment of 0.25 μB, along the host's. It changes the crystal's net moment by −0.44 μB.", "On Mn the Pt would change the volume by +4.3 Å³, has a moment of 0.55 μB along the host's, and has 12 Ni at 2.52 Å.", "No site between the atoms was calculated. Each cell was relaxed again after the Pt had been pushed 0.3 Å off its place, so that no symmetry could hold it. That gained no more than 0.02 eV. A lower form may still have been missed. Zero-point motion and the entropy of vibrations are left out."]}, "run_times": {"this_property": ["Choice of a supercell: 3 s on 16 vCPUs (AMD EPYC).", "r²SCAN single point (4 atoms, 3,456 k-points, spin-polarised): 11 s on 4 vCPUs (AMD EPYC).", "r²SCAN single point, 2 runs (4 atoms, 3,456 k-points, spin-polarised): 12 to 13 s each on 4 vCPUs (AMD EPYC).", "r²SCAN single point, 6 runs (64 atoms, spin-polarised): from 31 s (3×3×3 k-mesh) to 3.4 min (6×6×6 k-mesh) on 16 vCPUs (AMD EPYC), summing to 8.3 min.", "r²SCAN relaxation in a fixed cell, 6 runs (64 atoms, 3×3×3 k-mesh, spin-polarised): from 30 s (4 steps) to 5.9 min (5 steps) on 16 vCPUs (AMD EPYC), summing to 14 min.", "Together these used 5.9 vCPU-hours.", "Its runs, timed or not, include those on the perfect crystal, but not any shared ones behind its elements' energies and its competing phases."]}}